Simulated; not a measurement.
{"material": "amorphous Ga₅₇Sn₄₃ oxide", "family": "amorphous oxide semiconductors", "design": {"base": "Sn", "second": "Ga", "second_percent": 57, "third": null, "third_percent": 0, "fourth": null, "fourth_percent": 0}, "nominal_atomic_percent": {"Ga": 20.99, "O": 63.17, "Sn": 15.84}, "method": "One cell of this glass, which learned potentials quenched from the melt and DFT then relaxed. One cell's values scatter about the glass's. Springs kept the hot anions from pairing. So fast a quench leaves more disorder than a real glass has, and the composition may really crystallise or unmix. VASP then calculated the cells in r²SCAN+rVV10 at one k-point, without spin. A cell counts as relaxed if no force is over 0.15 eV/Å. A learned potential proposes how the ions follow a strain or a field, and directions in which it slides are pinned. That can leave one cell's modulus a fifth too high. The moduli are Voigt's averages, an upper bound. Neighbours are counted within 1.32 times the cation's usual distance to its three nearest anions, and their means are over the cations. The mean bond length averages each kind of bond's median. The formation energy is from the elements' crystals and molecules, whose runs had their own cutoff and k-meshes, with no correction. The electrons' responses are plain r²SCAN's. The spectrum is of independent electrons on a finer mesh, with the empty bands raised by HSE06's shift. Tauc's line is fitted where α is 30,000 to 200,000 per cm, and no gap is given where it ends well below the cells' lowest transitions. The index is at 633 nm, from ε∞ in a finite field, with that spectrum's dispersion.", "check_against_measurements": {"summary": "Against measurements on dense films and bulk glasses of oxides and oxynitrides, this method's mean error, and its root-mean-square error in a change, were: density 1% low and 5% (45 cases); Young's modulus 18% low and 21% (29 cases); index 1% high and 3% (34 cases); dielectric constant κ 3% low and 37% (76 cases); Tauc gap 13% low and 23% (31 cases, and 1 with no value). Over amorphous materials of all sorts, they were 1% high and 2% for 50 bond lengths, and 1% high and 13% for 53 coordination numbers. No formation energy or thermal conductivity was compared.", "properties": {"density": {"bar": "met", "least_change_taken_as_resolved": "12%"}, "Young's modulus": {"bar": "missed, with an error in a change of 21% (23% among films), against a bar of 11% and 64% for predicting no change", "least_change_taken_as_resolved": "26%"}, "refractive index": {"bar": "missed, with an error in a change of 4.1% among films, against a bar of 3.5% and 19% for predicting no change", "least_change_taken_as_resolved": "7%"}, "dielectric constant κ": {"bar": "missed, with an error in a change of 37% (45% among films), against a bar of 15% and 90% for predicting no change", "least_change_taken_as_resolved": "57%"}, "mean bond length": {"bar": "missed, with an error in a change of 2.7% among films, against a bar of 2% and 22% for predicting no change", "least_change_taken_as_resolved": "4%"}, "mean coordination number": {"bar": "missed, with an error in a change of 13% (15% among films), against a bar of 10% and 69% for predicting no change", "least_change_taken_as_resolved": "17%"}}}, "atoms_in_the_cell": {"Ga": 22, "O": 65, "Sn": 16}, "density_g_per_cm3": 5.903, "youngs_modulus_gpa": 136.609, "mean_coordination": 5.132, "mean_bond_length_angstrom": 1.98, "formation_energy_ev_per_atom": -1.886, "bulk_modulus_gpa": 115.016, "shear_modulus_gpa": 52.459, "failures": [], "structure_from_the_learned_potential": {"cubic_cell_side_angstrom": 10.81, "positions_angstrom": {"Ga": [[7.137, 8.598, 3.424], [7.351, 1.407, 0.408], [8.738, 8.427, 7.874], [10.219, 6.339, 10.129], [1.198, 1.567, 7.936], [2.113, 6.871, 8.155], [5.716, 9.394, 6.377], [10.711, 10.643, 6.048], [0.693, 4.178, 1.622], [4.323, 0.345, 1.075], [8.512, 3.167, 2.378], [7.291, 7.358, 10.434], [4.771, 3.691, 4.194], [1.717, 1.637, 3.645], [8.413, 5.557, 7.549], [1.981, 4.378, 9.362], [4.212, 2.054, 9.487], [3.782, 4.204, 1.332], [2.469, 8.991, 10.358], [2.662, 9.33, 7.01], [5.674, 6.495, 8.22], [6.339, 5.908, 2.797]], "O": [[0.23, 1.486, 9.58], [3.515, 3.729, 10.307], [10.016, 4.33, 2.66], [8.174, 2.498, 8.505], [2.648, 5.93, 5.034], [1.068, 2.39, 1.997], [2.605, 7.359, 0.5], [7.525, 7.057, 8.54], [1.21, 3.491, 7.888], [10.487, 1.683, 6.711], [7.997, 6.958, 3.702], [4.157, 3.006, 2.646], [1.45, 10.688, 7.062], [1.3, 7.797, 6.819], [6.54, 4.94, 7.624], [7.598, 4.743, 2.378], [9.841, 8.099, 9.464], [8.143, 10.125, 3.678], [9.178, 7.049, 6.688], [5.695, 0.233, 5.297], [7.142, 9.568, 7.582], [3.033, 1.025, 10.629], [3.088, 5.329, 7.863], [6.27, 2.845, 4.872], [3.072, 1.751, 8.018], [0.273, 0.496, 4.25], [4.288, 10.241, 7.245], [3.842, 3.274, 5.767], [1.249, 3.083, 4.781], [2.257, 5.043, 2.074], [8.549, 4.181, 6.237], [10.144, 0.178, 1.465], [1.413, 8.958, 2.894], [5.546, 1.387, 10.755], [2.878, 8.443, 8.677], [5.866, 8.405, 4.76], [8.942, 2.335, 4.029], [0.12, 6.659, 3.601], [5.356, 5.482, 4.313], [8.547, 6.253, 0.354], [3.03, 0.77, 4.73], [1.108, 6.056, 9.389], [7.874, 1.344, 6.225], [5.55, 2.013, 7.829], [5.484, 6.945, 10.03], [2.476, 0.399, 2.217], [10.317, 9.014, 5.084], [7.221, 1.68, 2.264], [0.568, 3.85, 10.61], [0.895, 9.832, 10.639], [4.121, 9.423, 0.284], [0.149, 6.248, 1.093], [9.639, 10.071, 7.557], [9.457, 4.974, 8.972], [3.188, 8.817, 5.254], [4.91, 7.481, 6.912], [7.55, 9.081, 10.8], [3.658, 7.679, 2.955], [6.321, 7.666, 1.98], [8.618, 2.827, 0.481], [0.213, 5.076, 6.003], [9.565, 8.426, 1.883], [4.949, 5.596, 1.492], [8.486, 0.427, 10.036], [4.991, 10.403, 2.632]], "Sn": [[8.141, 0.502, 8.019], [2.17, 4.371, 6.203], [6.923, 3.107, 6.828], [9.737, 3.094, 9.66], [10.123, 3.216, 5.408], [3.271, 9.851, 3.535], [4.206, 1.27, 6.361], [7.224, 1.076, 4.235], [4.264, 7.076, 4.971], [9.491, 9.533, 0.111], [10.307, 9.784, 3.18], [1.149, 0.898, 0.619], [4.572, 7.552, 0.988], [1.688, 7.018, 2.313], [0.006, 7.064, 5.524], [9.252, 6.256, 2.3]]}}, "structure_relaxed_by_dft": {"cubic_cell_side_angstrom": 10.796, "positions_angstrom": {"Ga": [[7.124, 8.598, 3.403], [7.349, 1.406, 0.405], [8.715, 8.419, 7.868], [10.207, 6.33, 10.112], [1.192, 1.575, 7.915], [2.14, 6.87, 8.155], [5.691, 9.36, 6.38], [10.683, 10.651, 6.035], [0.691, 4.183, 1.633], [4.324, 0.35, 1.082], [8.51, 3.152, 2.377], [7.268, 7.341, 10.428], [4.757, 3.68, 4.185], [1.736, 1.647, 3.633], [8.38, 5.556, 7.527], [1.99, 4.379, 9.363], [4.214, 2.041, 9.463], [3.782, 4.182, 1.337], [2.47, 8.989, 10.357], [2.644, 9.322, 7.004], [5.625, 6.458, 8.214], [6.349, 5.903, 2.812]], "O": [[0.23, 1.485, 9.562], [3.517, 3.713, 10.301], [10.015, 4.324, 2.713], [8.161, 2.502, 8.487], [2.634, 5.926, 5.033], [1.07, 2.389, 1.993], [2.593, 7.344, 0.505], [7.488, 7.039, 8.526], [1.206, 3.508, 7.884], [10.47, 1.713, 6.685], [7.982, 6.942, 3.703], [4.132, 2.959, 2.646], [1.436, 10.683, 7.056], [1.302, 7.79, 6.82], [6.502, 4.918, 7.597], [7.596, 4.728, 2.363], [9.826, 8.091, 9.447], [8.143, 10.116, 3.666], [9.157, 7.049, 6.67], [5.687, 0.222, 5.295], [7.117, 9.549, 7.581], [3.019, 0.995, 10.58], [3.126, 5.325, 7.862], [6.262, 2.837, 4.859], [3.068, 1.773, 7.991], [0.291, 0.501, 4.235], [4.274, 10.235, 7.246], [3.839, 3.271, 5.768], [1.265, 3.092, 4.769], [2.267, 5.036, 2.095], [8.533, 4.182, 6.206], [10.123, 0.193, 1.465], [1.416, 8.954, 2.878], [5.537, 1.395, 10.745], [2.895, 8.448, 8.677], [5.854, 8.385, 4.744], [8.935, 2.305, 4.018], [0.12, 6.666, 3.603], [5.341, 5.471, 4.318], [8.544, 6.242, 0.358], [3.038, 0.77, 4.72], [1.121, 6.059, 9.385], [7.869, 1.328, 6.207], [5.56, 1.989, 7.825], [5.449, 6.924, 10.023], [2.497, 0.396, 2.193], [10.304, 9.01, 5.076], [7.201, 1.669, 2.257], [0.566, 3.847, 10.6], [0.881, 9.816, 10.632], [4.126, 9.404, 0.311], [0.157, 6.229, 1.103], [9.612, 10.074, 7.545], [9.442, 4.971, 8.945], [3.175, 8.807, 5.244], [4.884, 7.475, 6.902], [7.541, 9.075, 10.782], [3.659, 7.662, 2.956], [6.328, 7.657, 1.954], [8.628, 2.824, 0.478], [0.21, 5.078, 5.994], [9.551, 8.416, 1.879], [4.953, 5.574, 1.504], [8.476, 0.43, 10.014], [5.014, 10.392, 2.65]], "Sn": [[8.099, 0.499, 8.008], [2.169, 4.367, 6.204], [6.922, 3.097, 6.81], [9.73, 3.097, 9.63], [10.115, 3.233, 5.363], [3.28, 9.842, 3.528], [4.206, 1.266, 6.35], [7.202, 1.064, 4.223], [4.251, 7.065, 4.967], [9.482, 9.525, 0.107], [10.295, 9.777, 3.172], [1.145, 0.905, 0.61], [4.562, 7.525, 0.992], [1.691, 7.008, 2.321], [0.005, 7.064, 5.526], [9.243, 6.247, 2.305]]}}, "run_times": ["melt and quench on the learned potential PET-MAD-S 1.6 (with VASP's single points, to correct its pressure), 6 runs (98 to 103 atoms): 1,730 to 4,087 s each on 16 vCPUs (AMD EPYC, Intel Xeon).", "r²SCAN+rVV10 relaxation in VASP, 6 runs (98 to 103 atoms): 794 to 1,817 s each on 16 vCPUs (AMD EPYC).", "r²SCAN response to a field in VASP, 4 runs (98 to 103 atoms): 2,556 to 2,871 s each on 16 vCPUs (AMD EPYC).", "r²SCAN+rVV10 force constants in VASP, 4 runs (98 to 103 atoms): 1,102 to 2,005 s each on 16 vCPUs (Intel Xeon).", "r²SCAN+rVV10 elastic constants in VASP, 6 runs (98 to 103 atoms): 2,245 to 3,850 s each on 16 vCPUs (AMD EPYC, Intel Xeon).", "HSE06 levels in VASP, 4 runs (98 to 103 atoms): 288 to 397 s each on 16 vCPUs (AMD EPYC, Intel Xeon).", "r²SCAN optical spectrum in VASP, 4 runs (98 to 103 atoms): 1,339 to 3,184 s each on 16 vCPUs (AMD EPYC)."]}